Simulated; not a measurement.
{"formula": "Fe14RuIr", "space_group": "Cmmm", "property": "Mössbauer parameters", "of": {"nucleus": "99Ru"}, "method": {"name": "r²SCAN", "program": "dft", "known_error": "In our tests its isomer shifts missed 11 measured ones by 0.06 mm/s on average, of a range of 1.9."}, "notes": ["The parameters are for atoms at rest. Velocities are for the γ ray of 89.4 keV. The coupling is eQVzz, for the excited level's tabulated quadrupole moment Q of +231 mb (Stone, IAEA, INDC(NDS)-0833, 2021).", "The hyperfine field rests on the calculated magnetic order, leaves out its orbital and dipolar parts, which can be as large, and isn't given as a value. In our tests on two oxides, with parallel spins, it was 0.9 and 2.9 times the measured one.", "The isomer shift is against Ru metal, from the density at the nucleus by a straight line that is fitted to the measured shifts of 11 sites. Four of those are complex ions, which we calculated in salts of our own choice. We haven't compared this nucleus's calculated couplings with measured ones.", "Spin–orbit coupling is left out, which can move the gradients at and beside Ir. In our tests it moved some heavy elements' by next to nothing, and Bi's in Bi₂Se₃ by over half.", "The gradients are those of the magnetic state, whose order, uneven filling of the orbitals or slight distortion can give a site a gradient or an asymmetry that the structure's symmetry forbids.", "The remaining notes are on the crystal's structure and ground state.", "r²SCAN puts the magnetic metals Cr, Fe and Co too low in energy beside many of their compounds, so one that has been made can seem unstable, most of all where that element is among its competing phases.", "The magnetic orders were compared without spin–orbit coupling, which is strong on Ru, and can change which is lowest.", "r²SCAN can give a metal moments that are too large, or that the real one lacks, and can choose the wrong order."], "caution": "Some of these results are doubtful; see the notes after them.", "values": {"sites": {"Ru": {"isomer_shift_mm_per_s": -0.09, "quadrupole_coupling_mm_per_s": 0.27, "Vzz_1e21_V_per_m2": 3.43, "asymmetry": 0.26, "Vzz_axis": "along a", "contact_hyperfine_field_T": null}}}, "structure": {"cell": {"a": 5.807, "b": 8.238, "c": 8.143}, "sites": [["Fe", "2a", 0, 0, 0], ["Fe", "2b", 0.5, 0, 0], ["Fe", "4e", 0.25, 0.25, 0], ["Fe", "4f", 0.25, 0.25, 0.5], ["Fe", "8n", 0, 0.2494, 0.246], ["Fe", "8o", 0.2519, 0, 0.2432], ["Ru", "2c", 0.5, 0, 0.5], ["Ir", "2d", 0, 0, 0.5]], "relaxed_in": "r²SCAN", "starting_structure": "a calculated one from the Alexandria database"}, "ground_state": {"method": "r²SCAN", "program": "dft", "energy_above_hull_meV_per_atom": 8, "magnetic_order": "ferromagnetic"}, "notes_on_the_results": {"notes": ["At Ru, a coarser mesh of k-points changes the quadrupole coupling by 0.01 mm/s.", "At Ru the calculation gives a contact hyperfine field of −72.1 T, counted as positive along the crystal's net spin moment.", "By Löwdin's projections, Ru's d orbitals hold 7.54 electrons, and dxy + dx²−y² − (dxz + dyz)/2 − dz² is +0.10, with z along the axis of Vzz. These counts move charge from anions to cations, so they compare only between sites with like neighbours, and to about 0.03 electron. A positive imbalance makes Vzz more positive, but uneven p orbitals, which aren't counted, often outweigh it."]}, "run_times": {"this_property": ["r²SCAN single point with electric field gradients, 2 runs (16 atoms, spin-polarised): 40 s (500 k-points) and 3.7 min (968 k-points) on 16 vCPUs.", "r²SCAN single point (16 atoms, 1,024 k-points, spin-polarised): 2.8 min on 16 vCPUs (Intel Xeon).", "Together these used 1.9 vCPU-hours."]}}